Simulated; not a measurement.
{"subject": "InGaZnO₄ with Sn on 4% of the In sites (4.9×10²⁰ cm⁻³)", "series": ["Dopants on 4% of the In sites of InGaZnO₄ (4.9×10²⁰ cm⁻³)", "Sn on In in InGaZnO₄"], "host": {"name": "InGaZnO₄", "space_group": "R3m", "conventional_vectors_ang": {"a": [-1.655, 2.867, 0.0], "b": [3.311, 0.0, 0.0], "c": [0.0, 0.0, -25.765]}, "about": "Its lattice was relaxed beforehand in our DFT code, with r²SCAN. It's a crystal with its Ga and Zn in separate layers. Real IGZO has those mixed, and in transistors is mostly amorphous.", "conduction_edge_at": "Γ", "valence_edge_at": "0.33 of the way from Γ to Z"}, "cell": {"about": "One neutral dopant in a periodic cell with the undoped lattice, so the dopants form an ordered array, all of them substitutional, with no pairs, clusters or compensating defects. It doesn't show whether so much can be dissolved, or how much of it would be active in a real sample. In particular, one neutral dopant can't form a negative DX centre by taking another's electron.", "formula": "Zn25In24Ga25O100Sn", "nearest_dopants_apart_ang": 12.8, "vectors_ang": [[0.0, -9.557, -8.588], [8.277, -4.779, 8.588], [-8.277, -4.779, 8.588]]}, "structure": {"method": "r²SCAN in VASP 6.6.1 (our patched build), on a k-mesh of 3×3×3, through Γ, with our own optimiser. PBEsol first relaxed 6 starts with no symmetry in a cell of 63 atoms: the dopant on its site, with its neighbours moved out or in, with a bond broken in either of two ways, and shaken. r²SCAN then relaxed the lowest few there, each with the symmetry that it nearly had, and the best once more with no symmetry and a bond stretched. The lowest, and up to three others that might be lower at this concentration, were then relaxed in this cell. A form with less symmetry is taken only if it's lower by about 0.03 eV. In r²SCAN, a dopant whose valence differs from the replaced atom's began with a moment, and unless one is given lost it, or was lower without it. A hybrid's own relaxation, which wasn't run, might trap a carrier that this leaves free.", "site": "In site, beside 6 O", "point_group": "3m", "keeps_the_site's_symmetry": true, "dopant's_move_ang": 0.01, "bonds_ang": ["O 2.097", "O 2.097", "O 2.097", "O 2.103", "O 2.103", "O 2.103"], "the_replaced_atom's_bonds_ang": ["O 2.185", "O 2.185", "O 2.185", "O 2.191", "O 2.191", "O 2.191"], "atoms_near_the_dopant_ang": ["Sn 0.000 0.000 0.000", "O 0.000 -1.820 1.041", "O -1.577 0.910 1.041", "O 1.576 0.910 1.041", "O 1.574 -0.909 -1.059", "O -1.574 -0.909 -1.059", "O 0.000 1.817 -1.059", "O 0.000 0.000 -3.081", "In 3.322 -0.002 -0.010", "In -3.322 -0.002 -0.010", "In -1.662 -2.876 -0.010", "In 1.662 -2.876 -0.010", "In 1.660 2.878 -0.010", "In -1.660 2.878 -0.010", "Zn 0.000 -1.906 3.043", "Zn -1.651 0.953 3.043", "Zn 1.651 0.953 3.043", "O 0.000 0.000 3.592", "Ga 1.648 -0.951 -3.062", "Ga -1.648 -0.951 -3.062", "Ga 0.000 1.903 -3.062", "O 3.297 -1.903 1.038", "O -3.297 -1.903 1.039", "O 0.000 3.807 1.038", "O 0.000 -3.805 -1.062", "O 3.295 1.903 -1.062", "O -3.295 1.903 -1.062"]}, "lattice_strain": {"method": "r²SCAN in VASP 6.6.1 (our patched build): the doped cell's stress, less the undoped cell's and corrected for the plane waves' cutoff and the forces left on its atoms, over the host's stiffness. This is the strain that would free the cell, to first order, averaged over the dopant's orientations. It includes the free carriers' own effect. The bands below are at the undoped lattice, and the gap's further change is the undoped host's under this strain, in r²SCAN.", "known_error": "Against measured lattices, for 17 dopants in Si, Ge, diamond, GaAs, GaSb and two oxides, the median error in the strain over the dopants' density was 0.25 Å³, or 9%, with every sign right, which passed our check. In those oxides, Nb's in SrTiO₃ was 1% too large, and Sn's in In₂O₃ 37% too small. It has no layered host.", "mean_linear_strain_percent": 0.056, "by_axis_percent": {"across c": 0.022, "along c": 0.123}, "linear_strain_over_the_dopants'_density_ang3": 1.14, "gap's_further_change_eV": -0.008}, "bands": {"method": "Each method is a self-consistent run in VASP 6.6.1 (our patched build) on the structure above, with a Gaussian smearing of 0.08 eV and no spin–orbit coupling. Our own script unfolds its orbitals by projecting them on the host's Bloch states. A doped cell's band edge is where most of the weight of the host's edge state has gone, so the dopant's own states may lie in the gap beyond it. Where the dopant splits degenerate states, an edge or valley is the mean of those that fold onto one k-point of the cell. Changes are from the same cell with no dopant, and an edge's own shift is against the mean potential at the cores of the host's atoms beyond the dopant's neighbours. A share on an atom is that of the weight within all the atoms' spheres. Carriers count as free where over half of their orbital (or 35%, if that gives a whole number of them) lies on the host's few states nearest the edge, or nearly all on its nearest dozen, and the edge itself holds some. Two filled orbitals that share one such state evenly count as one. The plane waves reach 430 eV, with the PAW files Ga_d_GW, In_d_GW, O_GW, Sn_d and Zn_GW. The undoped host's Fermi surface for that many carriers comes from fine k-meshes of its primitive cell, in the same method, at 0 K, and gives the rigid bands' values. The unfolded band's shift and slope at one pair of k-points then give the values with the dopant, and those with the same carriers in a uniform background in its place. Those points lie away from the array's Bragg planes, on HSE06's surface for the nearest of 0.5, 1, 2 or 3 carriers in the cell. An ordered array also slows an orbital just by mixing in the host's states that it folds nearby, as a random alloy wouldn't. So the slope is divided by that which the same mixture of up to 14 of the nearest would have in the rigid bands. The Fermi level and the edges keep the array's repulsion between those states, except among nearly level ones, whose mean is taken. The optical mass is ne²/ε₀ωp², with ωp unscreened, so a measured plasma edge lies lower by about √ε∞. It has no enhancement by phonons. None of these functionals has the carriers' dynamical screening, which narrows a real doped crystal's gap, and only the hybrid has part of their exchange. The absorption edge is the lowest vertical transition that the carriers don't block, whether or not it's allowed, with no excitons or band tails. The band that holds no carriers is taken to shift as its edge does. The array folds host states near the conduction edge onto each other, and the dopant's self-consistent potential mixes them. The scattering potential is the root-mean-square matrix element between those that first become nearly level, about 0.80 eV from the edge and 0.50 Å⁻¹ apart, times the cell's volume. Where a second band is nearly level at the same wavevector, the mean includes the element with it too, which may be zero by symmetry. In the Born approximation the rate of scattering between them goes as its square. It isn't a mobility, and says nothing of scattering between other states. It's left out where the dopant mixes them strongly with further levels.", "known_error": "The masses missed our check against measured plasma energies: for 10 pairs of host and dopant, HSE06's median error was 32%, and the meta-GGAs' 19 to 34%. In HSE06, Mo in In₂O₃ got no mass, and counts as a miss. P in Ge was within 1%, Sn in In₂O₃ about 10% too light, C in GaAs 45% too heavy, and Nb in SrTiO₃ 65% too light. Two labs' masses for Al in ZnO themselves differ by a factor of 1.8. The rise of the absorption edge, or of the Fermi level over the valence edge, missed our check: for 10 donors in oxides and GaN, HSE06's was always above the measured one, by a median of 0.24 eV, or 82%, and the meta-GGAs' by 0.23 to 0.29 eV. It had the right order in 39 of the 41 pairs of one lab's samples that differ by over 0.05 eV. The gap's narrowing by carriers missed our check: for Si in β-Ga₂O₃ and Zn in GaAs, HSE06 gave only about 12% of that inferred from measurements, and the meta-GGAs about 5%. In our tests on F in ZnO and Al in Si, a cutoff of 620 eV with finer grids moved the meta-GGAs' change of gap, Fermi level and mass by at most 1%. For Al in 54 atoms of Si, a finer k-mesh moved HSE06's by 3%, 1% and under 1%. The array's shape matters. For 147 dopants in two shapes of cell, scaled to one concentration, r²SCAN's change of gap differed by a median of 0.012 eV (28% of it), and for one in ten by over 0.04 eV, or more than its own size. Between two shapes of cell, for 120 donors and acceptors in r²SCAN, the dopant's effect on the Fermi level differed by a median of 0.006 eV (2% of its depth), and for one in ten by over 0.04 eV (9%). Its effect on the mass differed by under 4% of the mass for nine in ten.", "r²SCAN, a meta-GGA": {"k_mesh": "3×3×3, through Γ", "spin": "It was run without spin.", "outcome": "Each dopant gives 1 free electron to the host's conduction band, or 4.9×10²⁰ cm⁻³.", "undoped_gap_eV": 1.749, "gap_change_eV": -0.054, "conduction_edge": {"shift_eV": -0.052, "weight_kept_percent": 99, "on_the_dopant_percent": 1.6}, "valence_edge": {"shift_eV": 0.002, "weight_kept_percent": 100, "on_the_dopant_percent": 0.0}, "free_electrons": {"with_the_dopant": {"fermi_level_above_the_conduction_edge_eV": 0.783, "fermi_level_above_the_valence_edge_eV": 2.478, "absorption_edge's_rise_eV": 0.732, "optical_mass_in_electron_masses": 0.357, "unscreened_plasma_energy_eV": 1.38}, "undoped_in_a_uniform_background": {"gap_change_eV": -0.001, "fermi_level_above_the_conduction_edge_eV": 0.789, "absorption_edge's_rise_eV": 0.791, "optical_mass_in_electron_masses": 0.353, "unscreened_plasma_energy_eV": 1.38}, "undoped_with_rigid_bands": {"fermi_level_above_the_conduction_edge_eV": 0.788, "absorption_edge's_rise_eV": 0.79, "optical_mass_in_electron_masses": 0.354, "optical_mass_by_axis": {"across c": 0.354, "along c": 0.354}, "unscreened_plasma_energy_eV": 1.38, "states_at_the_fermi_level_per_eV_cm3": 1.1e+21}}, "band_at_the_fermi_surface": {"slope_over_the_undoped_band's": 0.99, "with_only_the_seven_nearest_put_down_to_the_array": 0.99, "with_the_array's_own_slowing": 0.99, "weight_kept_percent": 98, "on_the_dopant_percent": 1.8, "mostly_in_its_shell": "s", "on_the_replaced_atom_when_undoped_percent": 1.2}, "scattering_potential_for_electrons_eV_ang3": 76.0}, "TASK, a meta-GGA made for band gaps": {"k_mesh": "3×3×3, through Γ", "spin": "It was run without spin.", "outcome": "Each dopant gives 1 free electron to the host's conduction band, or 4.9×10²⁰ cm⁻³.", "undoped_gap_eV": 2.669, "gap_change_eV": -0.076, "conduction_edge": {"shift_eV": -0.079, "weight_kept_percent": 99, "on_the_dopant_percent": 2.0}, "valence_edge": {"shift_eV": -0.003, "weight_kept_percent": 100, "on_the_dopant_percent": 0.0}, "free_electrons": {"with_the_dopant": {"fermi_level_above_the_conduction_edge_eV": 0.707, "fermi_level_above_the_valence_edge_eV": 3.299, "absorption_edge's_rise_eV": 0.633, "optical_mass_in_electron_masses": 0.373, "unscreened_plasma_energy_eV": 1.35}, "undoped_in_a_uniform_background": {"gap_change_eV": -0.011, "fermi_level_above_the_conduction_edge_eV": 0.718, "absorption_edge's_rise_eV": 0.709, "optical_mass_in_electron_masses": 0.367, "unscreened_plasma_energy_eV": 1.36}, "undoped_with_rigid_bands": {"fermi_level_above_the_conduction_edge_eV": 0.714, "absorption_edge's_rise_eV": 0.716, "optical_mass_in_electron_masses": 0.369, "optical_mass_by_axis": {"across c": 0.366, "along c": 0.375}, "unscreened_plasma_energy_eV": 1.35, "states_at_the_fermi_level_per_eV_cm3": 1.2e+21}}, "band_at_the_fermi_surface": {"slope_over_the_undoped_band's": 0.99, "with_only_the_seven_nearest_put_down_to_the_array": 0.99, "with_the_array's_own_slowing": 0.98, "weight_kept_percent": 98, "on_the_dopant_percent": 2.5, "mostly_in_its_shell": "s", "on_the_replaced_atom_when_undoped_percent": 1.1}, "scattering_potential_for_electrons_eV_ang3": 100.0}, "LAK, a meta-GGA made for gaps and bonding": {"k_mesh": "3×3×3, through Γ", "spin": "It was run without spin.", "outcome": "Each dopant gives 1 free electron to the host's conduction band, or 4.9×10²⁰ cm⁻³.", "undoped_gap_eV": 1.98, "gap_change_eV": -0.049, "conduction_edge": {"shift_eV": -0.048, "weight_kept_percent": 99, "on_the_dopant_percent": 1.7}, "valence_edge": {"shift_eV": 0.002, "weight_kept_percent": 100, "on_the_dopant_percent": 0.0}, "free_electrons": {"with_the_dopant": {"fermi_level_above_the_conduction_edge_eV": 0.757, "fermi_level_above_the_valence_edge_eV": 2.687, "absorption_edge's_rise_eV": 0.71, "optical_mass_in_electron_masses": 0.362, "unscreened_plasma_energy_eV": 1.37}, "undoped_in_a_uniform_background": {"gap_change_eV": 0.006, "fermi_level_above_the_conduction_edge_eV": 0.763, "absorption_edge's_rise_eV": 0.771, "optical_mass_in_electron_masses": 0.358, "unscreened_plasma_energy_eV": 1.37}, "undoped_with_rigid_bands": {"fermi_level_above_the_conduction_edge_eV": 0.762, "absorption_edge's_rise_eV": 0.764, "optical_mass_in_electron_masses": 0.359, "optical_mass_by_axis": {"across c": 0.357, "along c": 0.361}, "unscreened_plasma_energy_eV": 1.37, "states_at_the_fermi_level_per_eV_cm3": 1.2e+21}}, "band_at_the_fermi_surface": {"slope_over_the_undoped_band's": 0.99, "with_only_the_seven_nearest_put_down_to_the_array": 0.99, "with_the_array's_own_slowing": 0.99, "weight_kept_percent": 99, "on_the_dopant_percent": 1.9, "mostly_in_its_shell": "s", "on_the_replaced_atom_when_undoped_percent": 1.1}, "scattering_potential_for_electrons_eV_ang3": 77.0}, "no_result": {"HSE06": "It wasn't run in this cell."}, "agreement": "The methods agree on the number of free carriers. At the undoped lattice the gap narrows in r²SCAN, TASK and LAK. Against the rigid bands', the optical mass changes by no more than 8% in r²SCAN, TASK and LAK."}, "run_times": ["PBEsol relaxation of a doped cell in VASP, 6 runs (63 atoms): 198 to 525 s each on 8 vCPUs (AMD EPYC).", "r²SCAN relaxation of a doped cell in VASP, 5 runs (63 to 175 atoms): 1,408 to 14,312 s each on 32 vCPUs (AMD EPYC).", "r²SCAN bands of the doped cell in VASP (175 atoms): 5,711 s on 32 vCPUs (AMD EPYC).", "r²SCAN bands of the undoped cell in VASP (175 atoms): 2,347 s on 32 vCPUs (AMD EPYC).", "r²SCAN bands of the undoped cell with carriers in a uniform background in VASP (175 atoms): 4,016 s on 32 vCPUs (Intel Xeon).", "TASK bands of the doped cell in VASP (175 atoms): 7,865 s on 32 vCPUs (AMD EPYC).", "TASK bands of the undoped cell in VASP (175 atoms): 14,621 s on 32 vCPUs (AMD EPYC).", "TASK bands of the undoped cell with carriers in a uniform background in VASP (175 atoms): 7,512 s on 32 vCPUs (AMD EPYC).", "LAK bands of the doped cell in VASP (175 atoms): 4,157 s on 32 vCPUs (AMD EPYC).", "LAK bands of the undoped cell in VASP (175 atoms): 4,769 s on 32 vCPUs (AMD EPYC).", "LAK bands of the undoped cell with carriers in a uniform background in VASP (175 atoms): 3,983 s on 32 vCPUs (AMD EPYC).", "r²SCAN stress of the doped cell in VASP (175 atoms): 6,360 s on 32 vCPUs (AMD EPYC).", "r²SCAN stress of the undoped cell in VASP (175 atoms): 6,287 s on 32 vCPUs (AMD EPYC)."]}